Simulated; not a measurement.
{"material": "amorphous Hf₈₃Si₁₀La₇ oxide", "family": "amorphous high-κ oxides", "design": {"base": "Hf", "second": "La", "second_percent": 7, "third": "Si", "third_percent": 10, "fourth": null, "fourth_percent": 0, "nitrogen": 0}, "nominal_atomic_percent": {"Hf": 27.99, "La": 2.36, "O": 66.27, "Si": 3.37}, "method": "The learned potential PET-MAD-S 1.6 cooled 6 melts of about 99 atoms (starting temperature 4000 to 4500 K) at 89 to 99 K/ps, with its pressure corrected to DFT's, to 45% of their starting temperature, and then to 300 K in a few ps. r²SCAN+rVV10 then relaxed each glass's atoms and volume at 0 K. Springs kept the hot anions from pairing. So fast a quench leaves more disorder than a real glass has, and the composition may really crystallise or unmix. VASP then calculated the cells in r²SCAN+rVV10 at one k-point, without spin. A cell counts as relaxed if no force is over 0.15 eV/Å. A learned potential proposes how the ions follow a strain or a field, and directions in which it slides are pinned. That can leave one cell's modulus a fifth too high. The moduli are Voigt's averages, an upper bound. Neighbours are counted within 1.32 times the cation's usual distance to its three nearest anions, and their means are over the cations. The mean bond length averages each kind of bond's median. The formation energy is from the elements' crystals and molecules, whose runs had their own cutoff and k-meshes, with no correction. The electrons' responses are plain r²SCAN's. The spectrum is of independent electrons on a finer mesh, with the empty bands raised by HSE06's shift. Tauc's line is fitted where α is 30,000 to 200,000 per cm, and no gap is given where it ends well below the cells' lowest transitions. The index is at 633 nm, from ε∞ in a finite field, with that spectrum's dispersion.", "check_against_measurements": {"summary": "Against measurements on dense films and bulk glasses of oxides and oxynitrides, this method's mean error, and its root-mean-square error in a change, were: density 1% low and 5% (45 cases); Young's modulus 18% low and 21% (29 cases); index 1% high and 3% (34 cases); dielectric constant κ 3% low and 37% (76 cases); Tauc gap 13% low and 23% (31 cases, and 1 with no value). Over amorphous materials of all sorts, they were 1% high and 2% for 50 bond lengths, and 1% high and 13% for 53 coordination numbers. No formation energy or thermal conductivity was compared.", "properties": {"density": {"bar": "met", "least_change_taken_as_resolved": "12%"}, "Young's modulus": {"bar": "missed, with an error in a change of 21% (23% among films), against a bar of 11% and 64% for predicting no change", "least_change_taken_as_resolved": "26%"}, "refractive index": {"bar": "missed, with an error in a change of 4.1% among films, against a bar of 3.5% and 19% for predicting no change", "least_change_taken_as_resolved": "7%"}, "dielectric constant κ": {"bar": "missed, with an error in a change of 37% (45% among films), against a bar of 15% and 90% for predicting no change", "least_change_taken_as_resolved": "57%"}, "Tauc gap": {"bar": "missed, with an error in a change of 23%, against a bar of 9% and 39% for predicting no change", "least_change_taken_as_resolved": "26%"}, "mean bond length": {"bar": "missed, with an error in a change of 2.7% among films, against a bar of 2% and 22% for predicting no change", "least_change_taken_as_resolved": "4%"}, "mean coordination number": {"bar": "missed, with an error in a change of 13% (15% among films), against a bar of 10% and 69% for predicting no change", "least_change_taken_as_resolved": "17%"}}}, "density_g_per_cm3": {"mean": 8.407, "standard_error": 0.095, "cells": 6}, "youngs_modulus_gpa": {"mean": 130.567, "standard_error": 5.107, "cells": 6}, "refractive_index": {"mean": 2.02, "standard_error": 0.007, "cells": 4}, "static_dielectric_constant": {"mean": 17.029, "standard_error": 0.589, "cells": 4}, "tauc_gap_ev": {"mean": 5.65, "standard_error": 0.035, "cells": 4}, "mean_coordination": {"mean": 6.095, "standard_error": 0.043, "cells": 6}, "mean_bond_length_angstrom": {"mean": 2.102, "standard_error": 0.004, "cells": 6}, "formation_energy_ev_per_atom": {"mean": -3.65, "standard_error": 0.008, "cells": 6}, "reuss_lower_bound_on_youngs_modulus_gpa": 113.101, "neighbours": {"Hf": {"O": {"number": 6.228, "median_distance_angstrom": 2.097}}, "La": {"O": {"number": 7.429, "median_distance_angstrom": 2.521}}, "O": {"Hf": {"number": 2.633, "median_distance_angstrom": 2.097}, "La": {"number": 0.263, "median_distance_angstrom": 2.521}, "Si": {"number": 0.205, "median_distance_angstrom": 1.632}}, "Si": {"O": {"number": 4.05, "median_distance_angstrom": 1.632}}}, "spectrum": {"note": "Near and below the gap it includes the defect states that so fast a quench leaves.", "photon_energy_ev": [4.7, 5.2, 5.7, 6.2, 6.7, 7.2, 7.7, 8.2, 8.7], "epsilon_2": [0.0, 0.0, 0.063, 0.428, 1.489, 3.037, 4.403, 4.947, 5.009]}, "notes_on_the_results": {"remarks": ["HSE06's highest filled and lowest empty levels at Γ, which may be a defect's, lie 5.57, 5.43, 5.69, 5.51 eV apart in the cells. It puts the six levels on each side of the gap 1.13 eV further apart, on average, than r²SCAN does.", "Tauc's line is fitted to the cells' mean r²SCAN spectrum of independent electrons, raised by that much, where α is 30,000 to 200,000 cm⁻¹. α first reaches 10,000 cm⁻¹ at 5.75 eV and 100,000 cm⁻¹ at 6.45 eV.", "The cells' own indices are 2.006, 2.038, 2.025, 2.012, and those cells' mean density is 8.393 g/cm³."]}, "run_times": ["melt and quench on the learned potential PET-MAD-S 1.6 (with VASP's single points, to correct its pressure), 6 runs (98 to 101 atoms): 5,216 to 7,307 s each on 4 vCPUs (AMD EPYC, Intel Xeon).", "r²SCAN+rVV10 relaxation in VASP, 6 runs (98 to 101 atoms): 445 to 1,585 s each on 16 vCPUs (AMD EPYC, Intel Xeon).", "r²SCAN response to a field in VASP, 4 runs (98 to 101 atoms): 1,376 to 3,780 s each on 16 vCPUs (AMD EPYC, Intel Xeon).", "r²SCAN+rVV10 force constants in VASP, 4 runs (98 to 101 atoms): 694 to 1,561 s each on 16 vCPUs (AMD EPYC, Intel Xeon).", "r²SCAN+rVV10 elastic constants in VASP, 6 runs (98 to 101 atoms): 1,059 to 1,490 s each on 16 vCPUs (AMD EPYC).", "HSE06 levels in VASP, 4 runs (98 to 101 atoms): 190 to 412 s each on 16 vCPUs (AMD EPYC, Intel Xeon).", "r²SCAN optical spectrum in VASP, 4 runs (98 to 101 atoms): 658 to 1,047 s each on 16 vCPUs (AMD EPYC, Intel Xeon)."]}